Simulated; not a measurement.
{"fragment": "cyclo[C(CH2)CHCHCHCH]", "formula": "C6H6", "face": "Ir(111)", "about": "Part of a network of reactions for the thermal atomic layer deposition of Ir on itself. The slab was cut from the crystal at rev-vdW-DF2's lattice (a = 3.859 Å), and is 11.1 Å thick, with its lowest 67% of atoms held. In rev-vdW-DF2's tests of this slab with Cl, CO and an adatom, a finer k-mesh than the energies' moved an energy of adsorption by up to 0.02 eV (1.0%), a wider cell (where the site was the same) by 0.05 eV (2.3%), and more held layers by 0.06 eV (2.9%), where the percentages are of those energies' mean size.", "method": "Plane-wave PAW DFT. rev-vdW-DF2 made the structures and vibrations, from starts that learned potentials proposed, and r²SCAN+rVV10, optB88-vdW and RPBE are single points on those structures. optB88-vdW is close kin to rev-vdW-DF2, so their agreement shows little, and RPBE has no dispersion, so it binds large fragments too weakly. A star marks what is adsorbed. Each fragment is alone in its cell on a clean face, where a film that grows is crowded and rough. Energies are electronic, with no zero-point energy unless they say so. The slab is Ir96, with its lowest 64 atoms held, in a cell of 1.03 nm² by 27.5 Å, with a dipole correction. Its k-mesh is 2×2 shifted for structures and 3×3 shifted for energies, which are extrapolated from a Gaussian smearing of 0.2 eV. Each energy had a search for lower electronic states. rev-vdW-DF2's also tested for a magnet, and the other methods have spin only where it found one. Free molecules and solids were relaxed in rev-vdW-DF2 too, in cells and meshes of their own, and each method has one cutoff for them and the slab. Atoms count as bonded within 1.22 times the sum of their covalent radii plus 0.1 Å, and hollows of different stacking aren't told apart. Wavenumbers are with the slab held still, so by the reduced mass the stretch of a bond to one of its atoms is too low, by up to about half where that atom is much the lighter.", "search": "The learned potential PET-MAD relaxed 64 starts, which were made by docking it at random sites. It then tried 32 changes to the lowest. Another learned potential relaxed 96 more starts. DFT relaxed 3 of the proposed structures.", "known_errors": ["Against 9 binding energies of H, O and small molecules on Ru, Rh and Ir, derived from measurements, the mean absolute error was 0.33 eV (29% of the mean size) in rev-vdW-DF2, 0.49 (43%) in r²SCAN+rVV10, 0.33 (29%) in optB88-vdW and 0.29 (25%) in RPBE. In rev-vdW-DF2, all of them were too strong. RPBE's error is mostly that of NH₃ and two alkanes, which it binds too weakly or not at all. In rev-vdW-DF2, 7 differences between them of over 0.2 eV (0.61 on average) were 25% off, and 100% had the right sign. So rev-vdW-DF2 missed our pass mark (0.2 eV and 25%, with differences under 50% off and 85% right in sign). Trends between faces are barely tested. No measured case had a halogen, a precursor or a large ligand, or was on Mo or a compound.", "A random 75 early fragments were searched again, about three times as hard and from another seed. In rev-vdW-DF2 that found a state over 0.1 eV lower (3% of a mean formation energy) in 6 of them, by at most 0.8 eV. The larger ones among them had had about 50 to 65 starts on PET-MAD, where later ones have 112."], "first_starts_that_became_something_else_on_PET-MAD": {"cyclo[C(CH2)CCHCHCH]* + H*": 7, "cyclo[C(CH2)CHCCHCH]* + H*": 2, "CH2CCHCHCHC* + H*": 1}, "adsorption_energy_eV": {"reaction": "cyclo[C(CH2)CHCHCHCH](g) → cyclo[C(CH2)CHCHCHCH]*", "rev-vdW-DF2": -3.74, "r²SCAN+rVV10": -4.3, "optB88-vdW": -3.51, "RPBE": -1.94, "range": "2.36 eV, 70% of their mean size (0.79 eV without RPBE)", "signs": "agree"}, "formation_energy_eV": {"reaction": "6 CH4(g) → cyclo[C(CH2)CHCHCHCH]* + 9 H2(g)", "rev-vdW-DF2": 4.1, "r²SCAN+rVV10": 4.54, "optB88-vdW": 4.26, "RPBE": 6.49, "range": "2.39 eV, 49% of their mean size (0.44 eV without RPBE)", "signs": "agree"}, "desorption": {"about": "Whole, by detailed balance with an ideal gas, assuming that every collision sticks with no barrier, on 15 sites a nm². It may react sooner. The adsorbate's atoms vibrate harmonically on a rigid slab, with imaginary modes and those under 50 cm⁻¹ raised to that, which understates the entropy of what is loosely bound.", "°C": [200, 300, 400], "rev-vdW-DF2_zero_point_change_on_adsorbing_eV": 0.04, "free_energy_of_adsorption_at_10_Pa_eV": {"rev-vdW-DF2": [-2.26, -1.96, -1.66], "r²SCAN+rVV10": [-2.82, -2.52, -2.22], "optB88-vdW": [-2.04, -1.74, -1.44], "RPBE": [-0.47, -0.17, 0.13]}, "log10_rate_constant_per_s": {"rev-vdW-DF2": [-20.2, -13.3, -8.6], "r²SCAN+rVV10": [-26.1, -18.3, -12.8], "optB88-vdW": [-17.8, -11.4, -6.9], "RPBE": [-1.1, 2.4, 4.9], "range": [25.0, 20.7, 17.7], "range_without_RPBE": [8.3, 6.9, 5.9]}}, "in_rev-vdW-DF2": {"bonded": "C to 1 Ir (×5)", "bonds_to_the_slab_Å": {"C1–Ir(s)": [2.16], "C5–Ir(s)": [2.13], "C7–Ir(s)": [2.23], "C9–Ir(s)": [2.23], "C11–Ir(s)": [2.13]}, "own_bonds_Å": {"C1–C4": 1.45, "C4–C5": 1.47, "C5–C7": 1.49, "C7–C9": 1.43, "C4–C11": 1.47, "C9–C11": 1.49}, "bader_charge_e": -0.15, "bader_charges_e": {"C1": -0.09, "C4": -0.04, "C5": -0.1, "C7": -0.08, "C9": -0.08, "C11": -0.1}, "work_function_eV": {"clean": 5.75, "with_it": 4.57}, "d_band_centre_of_the_bonded_atoms_when_clean_eV": -2.13, "largest_move_of_a_slab_atom_Å": 0.22, "wavenumbers_cm-1": "110 146 149 330 340 374 408 485 599 613 658 747 749 806 821 845 887 900 932 947 985 995 1037 1154 1199 1259 1297 1319 1367 1424 2988 3055 3056 3059 3089 3100", "poses_and_their_eV_above_it_on_the_structures_mesh": [["C to 1 Ir (×5)", 0.0], ["C to 1 Ir (×5)", 0.26], ["C to 1 Ir (×6)", 0.35]], "structure_Å": "C1 0.00 0.00 2.23; H2 -0.91 -0.43 2.66; H3 0.91 -0.43 2.66; C4 0.00 1.45 2.16; C5 -1.19 2.31 2.13; H6 -2.10 1.99 2.65; C7 -0.72 3.72 2.23; H8 -1.33 4.50 2.69; C9 0.72 3.72 2.23; H10 1.33 4.50 2.69; C11 1.19 2.31 2.13; H12 2.09 1.99 2.65; Ir(s) 0.00 -0.39 0.11; Ir(s) -1.43 2.01 0.03; Ir(s) 0.00 4.36 0.22; Ir(s) 1.42 2.00 0.03"}, "run_times": ["a search for a fragment's poses with the learned potential PET-MAD (108 atoms): 389 s on 16 vCPUs (AMD EPYC).", "relaxations with a learned potential, and not DFT (108 atoms): 13 s on one shared H100.", "rev-vdW-DF2 relaxation of a slab, 4 runs (96 to 108 atoms): 58 to 114 s each on 16 vCPUs (AMD EPYC).", "rev-vdW-DF2 single point on a slab, with a search for lower electronic states, 3 runs (96 to 108 atoms): 30 to 457 s each on 16 vCPUs (AMD EPYC).", "r²SCAN+rVV10 single point on a slab, with a search for lower electronic states, 2 runs (96 to 108 atoms): 206 to 214 s each on 16 vCPUs (AMD EPYC).", "optB88-vdW single point on a slab, with a search for lower electronic states, 2 runs (96 to 108 atoms): 52 to 63 s each on 16 vCPUs (AMD EPYC).", "RPBE single point on a slab, with a search for lower electronic states, 2 runs (96 to 108 atoms): 39 to 67 s each on 16 vCPUs (AMD EPYC).", "rev-vdW-DF2 force constants of an adsorbate by finite differences in the DFT code, 2 runs (108 atoms): 783 to 794 s each on 16 vCPUs (AMD EPYC)."]}